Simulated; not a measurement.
{"formula": "TiCl2", "space_group": "P-3m1", "property": "relaxed structure and ground state", "method": {"name": "vdW-DF-cx", "program": "VASP 6.6.1", "in_general": "The crystal is relaxed with density functional theory in VASP, a plane-wave PAW code, using vdW-DF-cx, a nonlocal van der Waals functional, with spin. DFT starts from a learned potential's guess (PET-MAD or PET-OMat) where that lies near the starting structure, and from the starting structure too where the guess goes far. A few collinear magnetic orders are tried wherever a moment survives, and the relaxation keeps the starting symmetry unless such an order lowers it. All this is at 0 K, for perfectly ordered crystals, without zero-point energy, spin–orbit coupling or a Hubbard U. VASP gives the energies, forces and stresses, and our own optimiser moves the atoms and the cell, with the stress corrected for the finite cutoff."}, "values": {"volume_Å3_per_atom": 19.09, "density_g_per_cm3": 3.44, "formation_energy_eV_per_atom": -1.631, "band_gap_eV": 0.0, "magnetic_order": "none"}, "structure": {"cell": {"a": 3.228, "c": 6.347}, "sites": [["Ti", "1a", 0, 0, 0], ["Cl", "2d", "1/3", "2/3", 0.2522]], "relaxed_in": "vdW-DF-cx", "starting_structure": "a calculated one from the Materials Project", "before_relaxation": {"space_group": "P-3m1", "cell": {"a": 3.527, "c": 6.824}, "sites": [["Ti", "1a", 0, 0, 0], ["Cl", "2d", "1/3", "2/3", 0.2195]]}}, "measured": ["Measured at an unlisted temperature: a = 3.561 Å and c = 5.875 Å (Wyckoff, Crystal Structures, volume 1, 1963; COD 9009121). The relaxed volume is 11.2% smaller. Only the cell is compared, since that entry's coordinates are uncertain."], "notes_on_the_results": {"notes": ["Relaxed TiCl₂: space group P-3m1, 3 atoms in the primitive cell, 19.09 Å³ per atom, 3.44 g/cm³", "Neighbours: Ti has 6 Cl at 2.46 Å and 6 Ti at 3.23 Å [TiCl₆ octahedron, angles 82 to 98°]. Cl has 3 Ti at 2.46 Å.", "The strongest bonds, judged by their lengths, form layers, and the shortest contact between those is Cl–Cl at 3.66 Å.", "DFT ends in this structure both from the starting structure and from a learned potential's guess.", "Formation energy: −1.631 eV per atom, from ω-Ti (space group P6/mmm; vdW-DF-cx puts this form 14 meV per atom lower than hcp Ti) and Cl₂ molecules.", "Magnetism: no moments.", "This is the lowest state found from five collinear starts. On the structure relaxed from parallel spins, rougher runs with fewer k-points give the states these energies in meV per Ti, by the share of Ti–Ti pairs that are opposed: all at 6.35 Å (0.2 μB on Ti), −5.4; no moments, 0. With each relaxed and with the full k-points, none of them keeps its moments.", "Band gap (vdW-DF-cx): none, so it is a metal. The density of states at the Fermi level, averaged over about 0.1 eV, is 0.72 per eV per atom."]}, "run_times": {"this_calculation": ["VASP, vdW-DF-cx single point, 8 runs (light settings): from 11 s (3 atoms, 243 k-points) to 97 s (6 atoms, 128 k-points, spin-polarised) on 16 vCPUs, summing to 4.7 min.", "The learned potential PET-OMat, finite-difference Hessian to precondition DFT's relaxation, 9 runs: from 6 s to 8 s (both of those: 3 atoms) on 4 vCPUs, summing to 64 s.", "VASP, vdW-DF-cx relaxation, 10 runs: from 95 s (3 atoms, 196 k-points, spin-polarised, 4 steps) to 12 min (3 atoms, 144 k-points, spin-polarised, 7 steps) on 16 vCPUs (AMD EPYC), summing to 48 min.", "VASP, vdW-DF-cx single point with band energies (3 atoms, 864 k-points, bands at 257 k-points): 33 s on 16 vCPUs (AMD EPYC).", "Together these used 14 vCPU-hours."]}}